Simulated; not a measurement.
{"material": "amorphous La₄₈Hf₂₅Al₁₇Mg₁₀ oxynitride with 29% N", "family": "amorphous high-κ oxides", "design": {"base": "La", "second": "Al", "second_percent": 17, "third": "Hf", "third_percent": 25, "fourth": "Mg", "fourth_percent": 10, "nitrogen": 29}, "nominal_atomic_percent": {"Al": 7.16, "Hf": 10.52, "La": 20.21, "Mg": 4.21, "N": 16.79, "O": 41.11}, "method": "One cell of this glass, which learned potentials quenched from the melt and DFT then relaxed. One cell's values scatter about the glass's. Springs kept the hot anions from pairing. So fast a quench leaves more disorder than a real glass has, and the composition may really crystallise or unmix. VASP then calculated the cells in r²SCAN+rVV10 at one k-point, without spin. A cell counts as relaxed if no force is over 0.15 eV/Å. A learned potential proposes how the ions follow a strain or a field, and directions in which it slides are pinned. That can leave one cell's modulus a fifth too high. The moduli are Voigt's averages, an upper bound. Neighbours are counted within 1.32 times the cation's usual distance to its three nearest anions, and their means are over the cations. The mean bond length averages each kind of bond's median. The formation energy is from the elements' crystals and molecules, whose runs had their own cutoff and k-meshes, with no correction. The electrons' responses are plain r²SCAN's. The spectrum is of independent electrons on a finer mesh, with the empty bands raised by HSE06's shift. Tauc's line is fitted where α is 30,000 to 200,000 per cm, and no gap is given where it ends well below the cells' lowest transitions. The index is at 633 nm, from ε∞ in a finite field, with that spectrum's dispersion.", "check_against_measurements": {"summary": "Against measurements on dense films and bulk glasses of oxides and oxynitrides, this method's mean error, and its root-mean-square error in a change, were: density 1% low and 5% (45 cases); Young's modulus 18% low and 21% (29 cases); index 1% high and 3% (34 cases); dielectric constant κ 3% low and 37% (76 cases); Tauc gap 13% low and 23% (31 cases, and 1 with no value). Over amorphous materials of all sorts, they were 1% high and 2% for 50 bond lengths, and 1% high and 13% for 53 coordination numbers. No formation energy or thermal conductivity was compared.", "properties": {"density": {"bar": "met", "least_change_taken_as_resolved": "12%"}, "Young's modulus": {"bar": "missed, with an error in a change of 21% (23% among films), against a bar of 11% and 64% for predicting no change", "least_change_taken_as_resolved": "26%"}, "refractive index": {"bar": "missed, with an error in a change of 4.1% among films, against a bar of 3.5% and 19% for predicting no change", "least_change_taken_as_resolved": "7%"}, "dielectric constant κ": {"bar": "missed, with an error in a change of 37% (45% among films), against a bar of 15% and 90% for predicting no change", "least_change_taken_as_resolved": "57%"}, "Tauc gap": {"bar": "missed, with an error in a change of 23%, against a bar of 9% and 39% for predicting no change", "least_change_taken_as_resolved": "26%"}, "mean bond length": {"bar": "missed, with an error in a change of 2.7% among films, against a bar of 2% and 22% for predicting no change", "least_change_taken_as_resolved": "4%"}, "mean coordination number": {"bar": "missed, with an error in a change of 13% (15% among films), against a bar of 10% and 69% for predicting no change", "least_change_taken_as_resolved": "17%"}}}, "known_limit": "In the comparison with measurements, five of nine films with much La or Zr had a calculated κ of 1.6 to 1.8 times the measured one, though two of LaLuO₃ had a third too little. So a rise in κ that comes from adding either may not be real.", "atoms_in_the_cell": {"Al": 7, "Hf": 11, "La": 20, "Mg": 4, "N": 17, "O": 41}, "density_g_per_cm3": 6.433, "youngs_modulus_gpa": 102.116, "mean_coordination": 5.452, "mean_bond_length_angstrom": 2.269, "formation_energy_ev_per_atom": -2.932, "static_dielectric_constant": 19.555, "refractive_index": 2.165, "tauc_gap_ev": 3.628, "bulk_modulus_gpa": 87.857, "shear_modulus_gpa": 39.086, "electronic_dielectric_constant": 4.469, "hse06_gap_between_levels_at_gamma_ev": 3.475, "failures": [], "structure_from_the_learned_potential": {"cubic_cell_side_angstrom": 11.5, "positions_angstrom": {"Al": [[8.246, 11.175, 11.199], [1.198, 11.292, 8.75], [9.411, 0.425, 8.138], [5.294, 11.035, 9.968], [4.581, 8.509, 4.81], [5.303, 4.135, 9.858], [3.636, 1.548, 10.031]], "Hf": [[2.116, 1.84, 2.767], [9.705, 6.014, 9.646], [7.379, 6.542, 4.392], [4.872, 0.534, 3.969], [10.809, 5.689, 6.739], [1.65, 9.995, 3.442], [3.376, 4.458, 0.509], [5.883, 1.749, 0.829], [7.553, 6.607, 7.449], [3.265, 0.56, 6.537], [5.929, 1.938, 7.647]], "La": [[4.312, 5.87, 7.081], [8.677, 2.739, 10.025], [7.015, 10.397, 6.26], [0.011, 0.595, 11.471], [6.153, 7.991, 10.484], [0.837, 2.967, 8.517], [2.993, 9.969, 0.13], [10.066, 7.72, 1.422], [0.02, 4.244, 0.461], [10.291, 4.067, 3.595], [9.874, 8.889, 5.005], [8.286, 3.582, 6.2], [7.18, 5.175, 0.889], [1.487, 8.478, 6.488], [8.712, 0.859, 2.782], [10.293, 9.217, 9.152], [1.53, 6.578, 3.247], [0.053, 1.085, 5.622], [4.961, 4.393, 3.709], [6.881, 9.327, 2.4]], "Mg": [[3.677, 9.012, 8.202], [1.293, 6.654, 9.691], [1.717, 3.886, 5.516], [4.208, 7.564, 2.123]], "N": [[4.69, 0.765, 8.638], [6.605, 5.414, 5.989], [11.122, 5.77, 2.226], [2.825, 0.06, 4.409], [4.417, 9.465, 9.892], [8.92, 5.082, 7.939], [9.136, 4.847, 11.127], [4.518, 0.598, 11.355], [0.683, 10.231, 10.201], [6.329, 0.71, 2.53], [2.139, 2.171, 6.684], [2.068, 3.004, 1.131], [2.296, 10.51, 7.482], [7.949, 1.578, 7.834], [5.559, 7.326, 3.725], [5.388, 1.131, 5.847], [11.22, 0.781, 7.94]], "O": [[8.599, 7.877, 3.345], [8.999, 10.378, 1.075], [0.053, 8.541, 3.186], [6.929, 10.456, 10.346], [11.016, 7.349, 10.522], [2.788, 8.524, 4.505], [9.09, 10.384, 7.314], [3.557, 5.709, 2.13], [6.52, 3.173, 10.655], [7.851, 1.288, 0.315], [7.549, 4.848, 3.239], [10.288, 2.461, 1.859], [5.455, 3.84, 8.127], [5.111, 5.528, 10.928], [7.732, 8.057, 6.03], [5.918, 6.708, 8.499], [5.403, 10.039, 4.373], [1.953, 1.137, 9.762], [8.308, 10.542, 4.395], [9.363, 2.072, 4.711], [3.956, 2.285, 3.352], [2.48, 8.652, 1.991], [1.401, 11.485, 1.975], [5.112, 8.828, 1.029], [4.555, 8.352, 6.549], [3.751, 3.313, 10.187], [10.983, 2.564, 10.378], [0.045, 5.379, 8.731], [10.806, 7.78, 7.164], [1.946, 5.499, 11.109], [11.139, 3.699, 6.367], [8.442, 7.563, 9.212], [9.425, 0.041, 9.943], [3.367, 4.892, 5.179], [9.395, 5.783, 5.265], [0.31, 10.31, 5.011], [5.246, 3.583, 1.424], [2.489, 7.34, 8.259], [7.677, 7.43, 0.81], [0.894, 6.009, 5.519], [0.955, 2.863, 3.998]]}}, "structure_relaxed_by_dft": {"cubic_cell_side_angstrom": 11.519, "positions_angstrom": {"Al": [[8.252, 11.205, 11.215], [1.189, 11.324, 8.799], [9.47, 0.446, 8.16], [5.286, 11.033, 10.002], [4.575, 8.549, 4.822], [5.317, 4.095, 9.869], [3.638, 1.54, 10.065]], "Hf": [[2.189, 1.782, 2.748], [9.686, 6.017, 9.627], [7.341, 6.585, 4.39], [4.896, 0.557, 4.032], [10.805, 5.727, 6.739], [1.67, 10.008, 3.416], [3.385, 4.459, 0.485], [5.897, 1.73, 0.842], [7.518, 6.687, 7.468], [3.364, 0.481, 6.674], [5.966, 1.917, 7.726]], "La": [[4.286, 5.885, 7.104], [8.697, 2.733, 10.027], [7.215, 10.544, 6.176], [11.49, 0.608, 11.517], [6.139, 7.996, 10.529], [0.894, 2.996, 8.564], [2.951, 9.993, 0.105], [10.046, 7.743, 1.377], [0.002, 4.286, 0.443], [10.481, 4.033, 3.694], [9.998, 8.749, 4.968], [8.095, 3.65, 6.141], [7.199, 5.152, 0.911], [1.531, 8.455, 6.495], [8.769, 0.893, 2.798], [10.285, 9.227, 9.209], [1.504, 6.65, 3.194], [0.113, 0.965, 5.676], [4.878, 4.494, 3.672], [6.9, 9.372, 2.412]], "Mg": [[3.654, 8.952, 8.257], [1.244, 6.633, 9.702], [1.905, 3.604, 5.528], [4.223, 7.62, 2.126]], "N": [[4.668, 0.729, 8.656], [6.525, 5.504, 6.025], [11.111, 5.775, 2.213], [2.858, 0.044, 4.388], [4.397, 9.472, 9.93], [8.902, 5.108, 7.891], [9.109, 4.831, 11.095], [4.525, 0.593, 11.388], [0.652, 10.257, 10.241], [6.349, 0.681, 2.562], [2.23, 2.059, 6.8], [2.086, 3.044, 1.173], [2.285, 10.513, 7.547], [7.976, 1.552, 7.837], [5.546, 7.374, 3.731], [5.474, 1.12, 5.913], [11.268, 0.846, 7.979]], "O": [[8.601, 7.856, 3.349], [9.019, 10.371, 1.039], [0.025, 8.662, 3.013], [6.926, 10.478, 10.379], [11.005, 7.312, 10.562], [2.791, 8.567, 4.45], [9.225, 10.424, 7.319], [3.588, 5.758, 2.074], [6.481, 3.044, 10.63], [7.882, 1.287, 0.352], [7.373, 4.854, 3.287], [10.344, 2.435, 1.887], [5.51, 3.848, 8.134], [5.191, 5.505, 10.916], [7.775, 8.078, 6.016], [5.855, 6.858, 8.473], [5.453, 10.07, 4.449], [1.957, 1.115, 9.836], [8.512, 10.563, 4.349], [9.401, 2.164, 4.746], [3.986, 2.326, 3.441], [2.499, 8.674, 1.951], [1.438, 11.499, 1.938], [5.141, 8.891, 1.05], [4.373, 8.297, 6.537], [3.736, 3.313, 10.17], [11.004, 2.572, 10.409], [0.0, 5.343, 8.755], [10.803, 7.767, 7.356], [1.945, 5.478, 11.096], [0.044, 3.903, 6.317], [8.402, 7.566, 9.247], [9.431, 0.07, 9.959], [3.179, 5.012, 5.165], [9.357, 5.641, 5.258], [0.354, 10.254, 5.021], [5.233, 3.566, 1.408], [2.471, 7.268, 8.304], [7.645, 7.405, 0.829], [0.507, 6.579, 5.321], [1.006, 2.691, 4.035]]}}, "run_times": ["melt and quench on the learned potential PET-MAD-S 1.6 (with VASP's single points, to correct its pressure), 6 runs (100 to 102 atoms): 5,078 to 5,524 s each on 4 vCPUs (AMD EPYC).", "r²SCAN+rVV10 relaxation in VASP, 6 runs (100 to 102 atoms): 808 to 2,258 s each on 16 vCPUs (AMD EPYC, Intel Xeon).", "r²SCAN response to a field in VASP, 4 runs (100 to 102 atoms): 1,491 to 4,678 s each on 16 vCPUs (AMD EPYC, Intel Xeon).", "r²SCAN+rVV10 force constants in VASP, 4 runs (100 to 102 atoms): 1,178 to 2,326 s each on 16 vCPUs (AMD EPYC, Intel Xeon).", "r²SCAN+rVV10 elastic constants in VASP, 6 runs (100 to 102 atoms): 1,393 to 5,029 s each on 16 vCPUs (AMD EPYC, Intel Xeon).", "HSE06 levels in VASP, 4 runs (100 to 102 atoms): 278 to 538 s each on 16 vCPUs (AMD EPYC, Intel Xeon).", "r²SCAN optical spectrum in VASP, 4 runs (100 to 102 atoms): 1,055 to 1,469 s each on 16 vCPUs (AMD EPYC, Intel Xeon)."]}